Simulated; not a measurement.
{"formula": "CrB", "space_group": "Cmcm", "property": "relaxed structure and ground state", "method": {"name": "r²SCAN", "program": "VASP 6.6.1", "in_general": "The crystal is relaxed with density functional theory in VASP, a plane-wave PAW code, using r²SCAN, a meta-GGA functional, with spin. DFT starts from a learned potential's guess (PET-MAD or PET-OMat) where that lies near the starting structure, and from the starting structure too where the guess goes far. A few collinear magnetic orders are tried wherever a moment survives, and the relaxation keeps the starting symmetry unless such an order lowers it. All this is at 0 K, for perfectly ordered crystals, without zero-point energy, spin–orbit coupling, a Hubbard U or long-range dispersion forces. VASP gives the energies, forces and stresses, and our own optimiser moves the atoms and the cell, with the stress corrected for the finite cutoff.", "caveats": ["In our tests r²SCAN made most magnetic metals' net moments too large, a few by over half. A weak moment can be several times too large, and even a large one may not be real.", "r²SCAN puts the magnetic metals Cr, Fe and Co too low in energy beside many of their compounds, so one that has been made can seem unstable, most of all where that element is among its competing phases. In our tests, the formation energies of CoSb, Co₂P, Zr₂Co, HfCo₂, FeGe, FeSi and Cr₃Si lay about 0.1 to 0.2 eV per atom above measured ones, but those of Pt's alloys with Cr or Fe (CrPt₃, FePt, FePt₃ and Fe₃Pt) lay about as far below."]}, "notes": ["r²SCAN puts the magnetic metals Cr, Fe and Co too low in energy beside many of their compounds, so one that has been made can seem unstable, most of all where that element is among its competing phases. In our tests, the formation energies of CoSb, Co₂P, Zr₂Co, HfCo₂, FeGe, FeSi and Cr₃Si lay about 0.1 to 0.2 eV per atom above measured ones, but those of Pt's alloys with Cr or Fe (CrPt₃, FePt, FePt₃ and Fe₃Pt) lay about as far below.", "In our tests r²SCAN made most magnetic metals' net moments too large, a few by over half. A weak moment can be several times too large, and even a large one may not be real."], "structure": {"cell": {"a": 2.907, "b": 7.816, "c": 2.913}, "sites": [["Cr", "4c", 0, 0.1454, 0.25], ["B", "4c", 0, 0.4351, 0.25]], "relaxed_in": "r²SCAN", "starting_structure": "a measured one from the Crystallography Open Database", "before_relaxation": {"space_group": "Cmcm", "cell": {"a": 2.969, "b": 7.858, "c": 2.932}, "sites": [["Cr", "4c", 0, 0.1445, 0.25], ["B", "4c", 0, 0.435, 0.25]]}}, "values": {"volume_Å3_per_atom": 8.27, "density_g_per_cm3": 6.3, "formation_energy_eV_per_atom": -0.42, "cohesive_energy_eV_per_atom": 5.24, "band_gap_eV": 0.0, "magnetic_order": "antiferromagnetic", "net_spin_moment_μB_per_formula_unit": 0.0, "largest_atomic_spin_moment_μB": 0.6}, "measured": ["Measured at an unlisted temperature: a = 2.969 Å, b = 7.858 Å and c = 2.932 Å (Wyckoff, Crystal Structures, volume 1, 1963; COD 9008948). The relaxed volume is 3.2% smaller. In the measured cell, the relaxed fractional coordinates put every atom within 0.01 Å of its measured place."], "notes_on_the_results": {"notes": ["Relaxed CrB: space group Cmcm, 4 atoms in the primitive cell, 8.27 Å³ per atom, 6.30 g/cm³", "Neighbours: Cr has 7 B (4 at 2.15, 2 at 2.19 and 1 at 2.26 Å) and 10 Cr (4 at 2.63, 2 at 2.70 and 4 at 2.91 Å). B has 2 B at 1.78 Å (110° apart) and 7 Cr (4 at 2.15, 2 at 2.19 and 1 at 2.26 Å).", "Formation energy: −0.420 eV per atom, from antiferromagnetic bcc Cr (space group Im-3m) and α-rhombohedral B (space group R-3m).", "Cohesive energy: 5.24 eV per atom, from free atoms. The elements' own are Cr 3.47, B 6.16.", "Magnetism: antiferromagnetic, with no net moment. Spins are opposed in half of the Cr–Cr pairs at 2.63 Å and in half at 2.70 Å. The spins form (001) layers 1.5 Å apart, two up and two down. The moments within atomic spheres, whose radii are about 0.4 of each atom's shortest bond and so grow with it, are Cr ±0.60 μB. DFT often gives a metal weak moments that the real one lacks, so these may not be real.", "This is the lowest state found from 16 collinear starts. On the structure relaxed from parallel spins, rougher runs with fewer k-points give the states these energies in meV per Cr, by the share of Cr–Cr pairs that are opposed: this order (half at 2.62 Å, half at 2.90 Å and none at 4.16 Å), −6.1; half at 2.62 Å, all at 2.90 Å and half at 4.16 Å, −4.6; no moments, 0. With each relaxed and with the full k-points, this state lies 7.8 meV per Cr below the state without moments.", "Band gap (r²SCAN): none, so it is a metal. The density of states at the Fermi level, averaged over about 0.1 eV, is 0.53 per eV per atom."]}, "run_times": {"this_calculation": ["VASP, r²SCAN single point, 18 runs (light settings): from 25 s (4 atoms, 160 k-points, spin-polarised) to 27 min (8 atoms, 336 k-points, spin-polarised) on 4 vCPUs, summing to 81 min.", "VASP, r²SCAN single point, 4 runs (8 atoms, spin-polarised): from 1.9 min (378 k-points, light settings) to 18 min (1,728 k-points) on 16 vCPUs, summing to 36 min.", "The learned potential PET-OMat, finite-difference Hessian to precondition DFT's relaxation, 11 runs: from 8 s to 11 s (both of those: 4 atoms) on 4 vCPUs (Intel Xeon), summing to 99 s.", "VASP, r²SCAN relaxation, 10 runs: from 66 s (4 atoms, 576 k-points, spin-polarised, 2 steps) to 18 min (8 atoms, 288 k-points, spin-polarised, 5 steps) on 16 vCPUs, summing to 38 min.", "VASP, r²SCAN relaxation, 2 runs (8 atoms, spin-polarised, 2 steps): 11 min (700 k-points) and 14 min (1,728 k-points) on 32 vCPUs (AMD EPYC).", "VASP, r²SCAN single point with band energies (8 atoms, 1,728 k-points, bands at 451 k-points, spin-polarised): 9.8 min on 32 vCPUs (Intel Xeon).", "Together these used 44 vCPU-hours."]}}